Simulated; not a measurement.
{"formula": "LaMnF5", "space_group": "C2/c", "property": "infrared spectrum", "method": {"name": "r²SCAN+U (U = 1.7 eV on Mn), from the harmonic vibrations at Γ and the Born charges, with those charges from Berry phases, and with the electronic permittivity in HSE06", "program": "dft", "known_error": "In our tests of r²SCAN on 200 measured infrared and Raman lines of 41 crystals, half of the frequencies were within 1.6% and nine in ten within 7%, soft ones worst, but no intensity was compared with a measurement; none of those tests was on a magnet."}, "notes": ["In our tests HSE06's electronic permittivity was 5% below the measured one in MnO, and 7 to 25% below PBEsol+U's in four oxides.", "By symmetry, the optical modes are 8Ag + 10Bg, seen in Raman spectra alone; and 10Au + 11Bu, seen in infrared spectra alone.", "Only a few kinds of bond are examined in naming a mode's motion, so it may also stretch others.", "The lines are at their harmonic, transverse frequencies. Stability away from Γ wasn't calculated. Intensities are areas, averaged over directions and for a mole of the formula as it's written. A relative one has the largest as 100, and is null where symmetry forbids the line. Brackets give the direction of the field that is absorbed. Only the main shares of the kinetic energy are given.", "The remaining notes are on the crystal's structure and ground state.", "In our tests on five chlorides and bromides, the gap in r²SCAN with a U was up to 1.5 eV too narrow. We have tested no fluoride, whose gap may be several eV too narrow.", "r²SCAN+U can choose the wrong magnetic order, or give one to a crystal that really has none."], "values": {"infrared_active_lines": 21, "strongest_line_cm-1": 417, "its_intensity_km_per_mol": 700, "total_intensity_km_per_mol": 2117, "highest_polar_longitudinal_frequency_cm-1": 569, "lines": [{"frequency_cm-1": 37, "symmetry": "Bg", "relative_intensity": null, "raman_active": true, "kinetic_energy": "F 100%"}, {"frequency_cm-1": 48, "symmetry": "Bg", "relative_intensity": null, "raman_active": true, "kinetic_energy": "F 99%"}, {"frequency_cm-1": 57, "symmetry": "Ag", "relative_intensity": null, "raman_active": true, "kinetic_energy": "F 99%"}, {"frequency_cm-1": 72, "symmetry": "Bu (⊥ b)", "relative_intensity": 8, "raman_active": false, "kinetic_energy": "F 65%, La 27%"}, {"frequency_cm-1": 79, "symmetry": "Au (∥ b)", "relative_intensity": 7, "raman_active": false, "kinetic_energy": "F 90%"}, {"frequency_cm-1": 89, "symmetry": "Bu (⊥ b)", "relative_intensity": 0, "raman_active": false, "kinetic_energy": "F 94%"}, {"frequency_cm-1": 100, "symmetry": "Au (∥ b)", "relative_intensity": 7, "raman_active": false, "kinetic_energy": "F 93%"}, {"frequency_cm-1": 107, "symmetry": "Ag", "relative_intensity": null, "raman_active": true, "kinetic_energy": "F 51%, La 49%"}, {"frequency_cm-1": 118, "symmetry": "Ag", "relative_intensity": null, "raman_active": true, "kinetic_energy": "F 61%, La 39%"}, {"frequency_cm-1": 124, "symmetry": "Bu (⊥ b)", "relative_intensity": 3, "raman_active": false, "kinetic_energy": "Mn 58%, F 34%"}, {"frequency_cm-1": 129, "symmetry": "Bg", "relative_intensity": null, "raman_active": true, "kinetic_energy": "La 87%"}, {"frequency_cm-1": 143, "symmetry": "Bu (⊥ b)", "relative_intensity": 2, "raman_active": false, "kinetic_energy": "F 90%"}, {"frequency_cm-1": 160, "symmetry": "Ag", "relative_intensity": null, "raman_active": true, "kinetic_energy": "F 97%"}, {"frequency_cm-1": 163, "symmetry": "Au (∥ b)", "relative_intensity": 0, "raman_active": false, "kinetic_energy": "F 84%, Mn 16%"}, {"frequency_cm-1": 165, "symmetry": "Bg", "relative_intensity": null, "raman_active": true, "kinetic_energy": "F 61%, La 39%"}, {"frequency_cm-1": 169, "symmetry": "Bu (⊥ b)", "relative_intensity": 19, "raman_active": false, "kinetic_energy": "F 80%, La 18%"}, {"frequency_cm-1": 190, "symmetry": "Bu (⊥ b)", "relative_intensity": 2, "raman_active": false, "kinetic_energy": "Mn 65%, F 29%"}, {"frequency_cm-1": 190, "symmetry": "Au (∥ b)", "relative_intensity": 1, "raman_active": false, "kinetic_energy": "Mn 82%"}, {"frequency_cm-1": 194, "symmetry": "Bg", "relative_intensity": null, "raman_active": true, "kinetic_energy": "F 53%, La 47%"}, {"frequency_cm-1": 204, "symmetry": "Bg", "relative_intensity": null, "raman_active": true, "kinetic_energy": "F 87%"}, {"frequency_cm-1": 221, "symmetry": "Au (∥ b)", "relative_intensity": 0, "raman_active": false, "kinetic_energy": "Mn 70%, F 30%"}, {"frequency_cm-1": 228, "symmetry": "Bu (⊥ b)", "relative_intensity": 35, "raman_active": false, "kinetic_energy": "F 73%, Mn 19%"}, {"frequency_cm-1": 237, "symmetry": "Ag", "relative_intensity": null, "raman_active": true, "kinetic_energy": "F 100%"}, {"frequency_cm-1": 244, "symmetry": "Bg", "relative_intensity": null, "raman_active": true, "kinetic_energy": "F 97%"}, {"frequency_cm-1": 246, "symmetry": "Au (∥ b)", "relative_intensity": 2, "raman_active": false, "kinetic_energy": "F 57%, Mn 27%, La 17%"}, {"frequency_cm-1": 252, "symmetry": "Bu (⊥ b)", "relative_intensity": 0, "raman_active": false, "kinetic_energy": "Mn 67%, La 25%"}, {"frequency_cm-1": 272, "symmetry": "Au (∥ b)", "relative_intensity": 7, "raman_active": false, "kinetic_energy": "F 65%, Mn 23%"}, {"frequency_cm-1": 278, "symmetry": "Au (∥ b)", "relative_intensity": 61, "raman_active": false, "kinetic_energy": "F 57%, Mn 42%", "motion": "stretches Mn–F"}, {"frequency_cm-1": 291, "symmetry": "Ag", "relative_intensity": null, "raman_active": true, "kinetic_energy": "F 93%"}, {"frequency_cm-1": 299, "symmetry": "Bu (⊥ b)", "relative_intensity": 35, "raman_active": false, "kinetic_energy": "F 89%", "motion": "stretches Mn–F"}, {"frequency_cm-1": 307, "symmetry": "Bg", "relative_intensity": null, "raman_active": true, "kinetic_energy": "F 100%", "motion": "stretches Mn–F"}, {"frequency_cm-1": 336, "symmetry": "Ag", "relative_intensity": null, "raman_active": true, "kinetic_energy": "F 100%", "motion": "stretches Mn–F"}, {"frequency_cm-1": 349, "symmetry": "Bg", "relative_intensity": null, "raman_active": true, "kinetic_energy": "F 95%", "motion": "stretches Mn–F"}, {"frequency_cm-1": 362, "symmetry": "Au (∥ b)", "relative_intensity": 3, "raman_active": false, "kinetic_energy": "F 93%", "motion": "stretches Mn–F"}, {"frequency_cm-1": 388, "symmetry": "Bu (⊥ b)", "relative_intensity": 8, "raman_active": false, "kinetic_energy": "F 87%", "motion": "stretches Mn–F"}, {"frequency_cm-1": 417, "symmetry": "Bu (⊥ b)", "relative_intensity": 100, "raman_active": false, "kinetic_energy": "F 85%", "motion": "stretches Mn–F"}, {"frequency_cm-1": 486, "symmetry": "Bg", "relative_intensity": null, "raman_active": true, "kinetic_energy": "F 96%", "motion": "stretches Mn–F"}, {"frequency_cm-1": 488, "symmetry": "Au (∥ b)", "relative_intensity": 2, "raman_active": false, "kinetic_energy": "F 91%", "motion": "stretches Mn–F"}, {"frequency_cm-1": 492, "symmetry": "Ag", "relative_intensity": null, "raman_active": true, "kinetic_energy": "F 100%", "motion": "stretches Mn–F"}]}, "structure": {"cell": {"a": 9.526, "b": 6.965, "c": 8.054, "beta": 114.9}, "sites": [["La", "4e", 0, 0.4469, 0.25], ["Mn", "4a", 0, 0, 0], ["F", "4e", 0, 0.1003, 0.25], ["F", "8f", 0.0074, 0.3095, 0.9677], ["F", "8f", 0.2375, 0.0198, 0.6216]], "relaxed_in": "r²SCAN+U (U = 1.7 eV on Mn)", "starting_structure": "a guess, made by putting other elements into a known structure and scaling its cell"}, "ground_state": {"method": "r²SCAN+U", "program": "dft", "energy_above_hull_meV_per_atom": 102, "magnetic_order": "antiferromagnetic"}, "notes_on_the_results": {"notes": ["The Born charges, as means over directions and each element's atoms, are 3.82 for La, 2.42 for Mn and −1.25 for F. A line's dipole needn't follow from the mean Born charges, since their principal values run from −2.35 to −0.62 for F."]}, "run_times": {"this_property": ["r²SCAN+U finite-difference Γ-point phonons with their ground state (14 atoms, 45 k-points, spin-polarised): 6.5 min on 16 vCPUs (Intel Xeon).", "r²SCAN+U single point with Berry-phase polarisation, 22 runs (14 atoms, 48 k-points, spin-polarised): 9 to 27 s each on 16 vCPUs, summing to 5.6 min.", "HSE06 single point (14 atoms, 15 k-points, spin-polarised): 32 s on 16 vCPUs (Intel Xeon).", "HSE06 DFPT permittivity and Born charges with their ground state (14 atoms, 15 k-points, further k-points of its own for the field's response, spin-polarised): 6.3 min on 16 vCPUs (Intel Xeon).", "Together these used 5.0 vCPU-hours."]}}